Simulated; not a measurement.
{"formula": "ZnMnF4", "space_group": "C2/c", "property": "altermagnetism and spin splitting", "method": {"name": "r²SCAN+U (U = 1.7 eV on Mn)", "program": "dft", "known_error": "Its classing of a given order agreed with a second analysis for all 137 antiferromagnets in our tests, and r²SCAN overstated the largest splitting by 40% in the one metal that we set against photoemission (Yang et al., arXiv:2405.12575)."}, "notes": ["These values belong to the calculated collinear order, which may well not be the real one, and another order would have others.", "In the calculated order, spins are opposed in all of the Mn–Mn pairs at 3.68 Å and in none at 5.12 Å. The real crystal's pattern can be another.", "The remaining notes are on the crystal's structure and ground state.", "In our tests on five chlorides and bromides, the gap in r²SCAN with a U was up to 1.5 eV too narrow. We have tested no fluoride, whose gap may be several eV too narrow.", "r²SCAN+U can choose the wrong magnetic order, or give one to a crystal that really has none."], "caution": "Some of these results are doubtful; see the notes after them.", "structure": {"cell": {"a": 11.103, "b": 5.286, "c": 5.118, "beta": 112.08}, "sites": [["Zn", "4e", 0, 0.2046, 0.25], ["Mn", "4c", 0.25, 0.25, 0], ["F", "8f", 0.1116, 0.0738, 0.6484], ["F", "8f", 0.1366, 0.4216, 0.2167]], "relaxed_in": "r²SCAN+U (U = 1.7 eV on Mn)", "starting_structure": "a calculated one from the Alexandria database"}, "values": {"is_altermagnet": true, "largest_spin_moment_within_a_sphere_μB": 4.26, "wave_type": "d", "mean_splitting_in_the_top_1_eV_of_filled_states_eV": 0.076, "mean_splitting_in_the_bottom_1_eV_of_empty_states_eV": 0.019, "largest_splitting_in_those_filled_states_eV": 0.266, "is_clearly_below_other_sorts_of_order": false, "best_other_order_less_best_altermagnet_meV_per_magnetic_atom": -0.1}, "ground_state": {"method": "r²SCAN+U", "program": "dft", "energy_above_hull_meV_per_atom": 50, "magnetic_order": "antiferromagnetic"}, "notes_on_the_results": {"notes": ["It is an altermagnet, of d-wave type. No translation or inversion takes one spin's atoms to the other's, but a twofold rotation does. So the two spins' bands are split, with a sign that changes across two surfaces through Γ. Of the orders that were searched, the best that isn't an altermagnet lies within 0.5 meV per Mn of it, which is too close to rank. That compares the best order of each sort on the structure and k-points of the search's rougher runs, and so leaves out what each gains by relaxing. An order that alternates from cell to cell is no altermagnet. For each of the 5 distinct ways to double the cell, the one that is most like this order was also run, with no atom moved from this order's own relaxed structure. The lowest of those, which alternates across the (100) planes, lies within 0.5 meV per Mn of it, which is too close to rank. The energy that is given for the best other order counts the lowest of the doubled cells too.", "The splittings leave out spin–orbit coupling, and are between each band and the same band of the other spin at its k-point. A mean splitting is over a mesh of 1,009 k-points that is skewed to keep off the planes where symmetry allows no splitting. The largest splitting found in the top 1 eV of the filled states is 0.27 eV, between −0.80 and −0.54 eV from the valence top, at the zone-boundary point k = (0.5, 0.5, 0). Bands are paired in order of energy, which understates a splitting where they cross. Here k is in the reciprocal axes of the conventional cell.", "The remaining notes are on the crystal's structure and ground state.", "Another structure of this formula, one from Alexandria in space group P2_1/c, lies 47 meV per atom below the crystal."]}, "run_times": {"this_property": ["r²SCAN+U single point with band energies, 2 runs (12 atoms, 294 k-points, bands at 252 k-points, spin-polarised): 27 to 31 s each on 16 vCPUs (Intel Xeon).", "r²SCAN+U single point, 6 runs (spin-polarised): from 6 s (12 atoms, 6×6×6 k-mesh) to 33 s (24 atoms, 108 k-points) on 16 vCPUs, summing to 2.0 min.", "Together these used 47 vCPU-minutes."]}}